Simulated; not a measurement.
{"formula": "Ca3V10O25", "space_group": "P1", "property": "band gap", "method": {"name": "HSE06, without phonons or spin–orbit coupling", "program": "dft", "known_error": "In our tests on seven magnetic oxides of Ti or V, HSE06's gap was 0.9 to 2.2 eV wider than the measured one."}, "notes": ["HSE06 can hold up moments and open a false gap in a compound that is really a metal, as many with one d electron or a mixed valence are.", "Coordinates of k are in the reciprocal axes of the conventional cell.", "The remaining notes are on the crystal's structure and ground state.", "r²SCAN+U can choose the wrong magnetic order, or give one to a crystal that really has none.", "A U can give moments to a compound with one d electron that really has none, as it does the metal SrVO₃, and VO₂, whose ions really pair."], "caution": "The crystal's structure or ground state is in some doubt; see the notes after the results.", "structure": {"cell": {"a": 6.153, "b": 9.06, "c": 17.662, "alpha": 85.18, "beta": 87.86, "gamma": 78.31}, "sites": [["Ca", "1a", 0, 0, 0], ["Ca", "1a", 0.0647, 0.0142, 0.6962], ["Ca", "1a", 0.2379, 1.0208, 0.4987], ["Ca", "1a", 0.6296, -0.0147, 0.3941], ["Ca", "1a", 0.7915, -0.001, 0.203], ["Ca", "1a", 0.5301, 0.0034, 0.8423], ["V", "1a", 0.0689, 0.3481, 0.9048], ["V", "1a", 0.0729, 0.6636, 0.1253], ["V", "1a", 0.213, 0.3395, 0.3649], ["V", "1a", 0.1996, 0.6598, 0.5897], ["V", "1a", 0.2542, 0.3439, 0.7102], ["V", "1a", 0.2697, 0.6677, 0.9248], ["V", "1a", 0.4, 0.3438, 0.1642], ["V", "1a", 0.4121, 0.6602, 0.3875], ["V", "1a", 0.4563, 0.342, 0.5067], ["V", "1a", 0.4646, 0.6686, 0.7286], ["V", "1a", 0.6025, 0.3434, 0.9649], ["V", "1a", 0.6095, 0.663, 0.1845], ["V", "1a", 0.6635, 0.3508, 0.3026], ["V", "1a", 0.6561, 0.6649, 0.5278], ["V", "1a", 0.7865, 0.3443, 0.7685], ["V", "1a", 0.8005, 0.6665, 0.9839], ["V", "1a", 0.8658, 0.3433, 0.1027], ["V", "1a", 0.8798, 0.6424, 0.3272], ["V", "1a", 0.9892, 0.3589, 0.5661], ["V", "1a", 1.0015, 0.6615, 0.7882], ["O", "1a", 0.0425, 0.1642, 0.5828], ["O", "1a", 0.0803, 0.4056, 0.7989], ["O", "1a", 0.1676, 0.1637, 0.9123], ["O", "1a", 0.112, 0.6474, 1.0195], ["O", "1a", 0.1297, 0.4006, 0.1315], ["O", "1a", 0.1495, 0.6024, 0.3584], ["O", "1a", 0.1129, 0.8469, 0.5839], ["O", "1a", 0.1506, 0.3577, 0.4747], ["O", "1a", 0.1708, 0.6145, 0.6971], ["O", "1a", 0.2569, 0.8537, 0.9163], ["O", "1a", 0.2746, 0.1508, 0.3764], ["O", "1a", 0.2928, 0.3874, 0.602], ["O", "1a", 0.3081, 0.6346, 0.8199], ["O", "1a", 0.3255, 0.1601, 0.7365], ["O", "1a", 0.3333, 0.4078, 0.9346], ["O", "1a", 0.3325, 0.8455, 0.3886], ["O", "1a", 0.3595, 0.3708, 0.2676], ["O", "1a", 0.3425, 0.6094, 0.1545], ["O", "1a", 0.3759, 0.6101, 0.4973], ["O", "1a", 0.4121, 0.8552, 0.7326], ["O", "1a", 0.4554, 0.1613, 0.1697], ["O", "1a", 0.4919, 0.3932, 0.3973], ["O", "1a", 0.5203, 0.4035, 0.737], ["O", "1a", 0.5024, 0.6449, 0.6256], ["O", "1a", 0.5604, 0.6091, 0.9576], ["O", "1a", 0.5377, 0.157, 0.5053], ["O", "1a", 0.5436, 0.8452, 0.1762], ["O", "1a", 0.5602, 0.3688, 0.068], ["O", "1a", 0.5762, 0.6103, 0.2934], ["O", "1a", 0.5972, 0.8532, 0.5157], ["O", "1a", 0.6515, 0.1583, 0.961], ["O", "1a", 0.6938, 0.3946, 0.1932], ["O", "1a", 0.7176, 0.6418, 0.4196], ["O", "1a", 0.7184, 0.3998, 0.5365], ["O", "1a", 0.7474, 0.1624, 0.3092], ["O", "1a", 0.7317, 0.6083, 0.7585], ["O", "1a", 0.7592, 0.3766, 0.8721], ["O", "1a", 0.7384, 0.8511, 0.9639], ["O", "1a", 0.7781, 0.6189, 0.0888], ["O", "1a", 0.8291, 0.8365, 0.3125], ["O", "1a", 0.8046, 0.1574, 0.7795], ["O", "1a", 0.8972, 0.3889, 0.9959], ["O", "1a", 0.9191, 0.6341, 0.2152], ["O", "1a", 0.8999, 0.8468, 0.7808], ["O", "1a", 0.9236, 0.4152, 0.3319], ["O", "1a", 0.9377, 0.1565, 0.1084], ["O", "1a", 0.9456, 0.5868, 0.5622], ["O", "1a", 0.9496, 0.3594, 0.6791], ["O", "1a", 0.9809, 0.6142, 0.8974], ["O", "1a", 1.0214, 0.8523, 0.1174]], "relaxed_in": "r²SCAN+U (U = 1 eV on V)", "starting_structure": "a calculated one from the Materials Project"}, "values": {"band_gap_eV": 1.72, "gap_type": "direct", "valence_top_at": "Γ", "conduction_bottom_at": "Γ", "least_direct_gap_eV": 1.72, "sizes_of_the_largest_moments_within_atomic_spheres_μB": {"V": 0.71}}, "ground_state": {"method": "r²SCAN+U", "program": "dft", "energy_above_hull_meV_per_atom": 56, "band_gap_eV": 0.58, "magnetic_order": "ferromagnetic", "kind_of_order_is_decided_in_this_method": false}, "notes_on_the_results": {"notes": ["Both edges belong to the majority spin.", "The valence bands are as high at the zone-boundary point k = (0, 0, 0.5), to within 0.01 eV.", "The remaining notes are on the crystal's structure and ground state.", "The crystal's relaxation moved far from the starting structure.", "The magnetic order is undecided, since the lowest states are too close to rank with confidence."]}, "run_times": {"this_property": ["HSE06 single point with band energies (76 atoms, 6 k-points, bands at 2 k-points, spin-polarised): 6.6 min on 32 vCPUs (Intel Xeon)."]}}